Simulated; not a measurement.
{"material": "Ag(111) on Sc-ended ScB₂(11−21) (aluminium diboride structure)", "family": "metal films on borides", "design": {"metal": "Ag(111)", "substrate": "ScB2(11-21):Sc"}, "interface": "Ag(111) on Sc-ended ScB₂(11−21) (aluminium diboride structure)", "metal_structure": "fcc", "model": "A clean film on a clean face, at 0 K. It is strained to a common cell with at least six of its atoms to a layer, and never to a smaller one or a multiple of that, even where the two lattices match, so it usually meets the face at many different sites. The work of adhesion is the work to part them, or twice the metal's surface energy if that is less. The contact angle follows from it by the Young–Dupré equation.", "method": "r²SCAN+rVV10 with PAW at 450 eV, in the DFT code. The learned potential PET-MAD searched for the face's reconstruction and the film's placing, and DFT relaxed the lowest that it found, with the ceramic's lower half held and the film's outer layers rigid. There is no dipole correction. Each material's crystal and surface energy, and an insulator's band edges, were calculated once beforehand, and aren't among this design's timed runs.", "check_against_measurements": {"summary": "The work of adhesion was compared with published wetting, mostly read at second hand (Samsonov 1973, Passerone 2006 and 2007, and others). Nearly all is of liquid drops, whose works were divided by 0.78, the median ratio of the liquids' measured tensions to the calculated surface energies. On 18 pairs, changes were 1.21 J/m² off, against 1.36 for predicting none. All 18 were calculated to wet fully, though 13 were measured at over 90°, perhaps on oxidised faces. Each value is then twice the metal's surface energy, whatever the substrate. With one disputed pair, Cu on TiB₂, the method is no better than predicting no change. The height is unchecked. Those pairs are all on TiB₂, ZrB₂ and HfB₂, so the other borides are unchecked, as are films of Sb, Bi and compounds.", "properties": {"work of adhesion": {"bar": "missed, with an error in a change of 1.21 J/m² where at most 0.45 was allowed, and 55% of signs right where 80% were needed", "least_change_taken_as_resolved": "1.3 J/m²"}}}, "warnings": ["This face's ending names its highest atoms, or an ionic crystal's highest cation, which needn't make up its whole outer plane."], "caution": "Some of these results are doubtful; see the notes after them.", "work_of_adhesion_J_per_m2": 1.79, "work_to_part_J_per_m2": 1.79, "work_to_part_before_sides_relax_J_per_m2": 2.35, "work_to_part_by_PET_MAD_J_per_m2": 1.42, "given_back_as_sides_relax_J_per_m2": {"film": 0.54, "ceramic": 0.02}, "contact_angle_degrees": 63, "metal_surface_energy_J_per_m2": 1.24, "ceramic_surface_energy_mean_of_both_faces_J_per_m2": 3.21, "first_layer_above_highest_ceramic_atom_angstrom": 1.97, "first_layer_to_nearest_ceramic_atom": {"Ag–B": {"least_angstrom": 2.43, "mean_angstrom": 3.06, "film_atoms": 12, "film_atoms_near_the_least": 4, "near_means_within_angstrom": 0.35}, "Ag–Sc": {"least_angstrom": 2.7, "mean_angstrom": 2.87, "film_atoms": 12, "film_atoms_near_the_least": 11, "near_means_within_angstrom": 0.35}}, "in_the_top_angstrom_of_a_cell_of_the_bare_face": "1 Sc and 2 B", "area_angstrom2": 83.8, "film_principal_strains": [0.029, -0.0565], "angle_as_laid_between_film_shortest_in_plane_bond_and_face_shortest_repeat_degrees": 7.3, "k_mesh": [5, 2, 1], "crystals": ["ScB₂ is indexed in P6/mmm, with a = 3.139 Å, c = 3.518 Å, as DFT relaxed it. It started from the Crystallography Open Database's entry 1510831, which PET-MAD relaxed first."], "structure_relaxed_by_PET_MAD": {"cell_angstrom": [[-3.136, 4.443, 0.0], [-12.589, -8.885, 0.0], [0.0, 0.0, 28.075]], "elements": ["B", "B", "B", "B", "B", "B", "B", "B", "Sc", "Sc", "Sc", "Sc", "B", "B", "B", "B", "B", "B", "B", "B", "Sc", "Sc", "Sc", "Sc", "B", "B", "B", "B", "B", "B", "B", "B", "Sc", "Sc", "Sc", "Sc", "B", "B", "B", "B", "B", "B", "B", "B", "Sc", "Sc", "Sc", "Sc", "B", "B", "B", "B", "B", "B", "B", "B", "Sc", "Sc", "Sc", "Sc", "B", "B", "B", "B", "B", "B", "B", "B", "Sc", "Sc", "Sc", "Sc", "Ag", "Ag", "Ag", "Ag", "Ag", "Ag", "Ag", "Ag", "Ag", "Ag", "Ag", "Ag", "Ag", "Ag", "Ag", "Ag", "Ag", "Ag", "Ag", "Ag", "Ag", "Ag", "Ag", "Ag", "Ag", "Ag", "Ag", "Ag", "Ag", "Ag", "Ag", "Ag", "Ag", "Ag", "Ag", "Ag", "Ag", "Ag", "Ag", "Ag", "Ag", "Ag", "Ag", "Ag", "Ag", "Ag", "Ag", "Ag"], "positions_angstrom": [[-7.409, -4.288, 5.5], [-5.83, 0.154, 5.5], [-1.115, 0.154, 5.5], [-12.124, -4.288, 5.5], [-9.659, -1.1, 5.5], [-4.944, -1.1, 5.5], [-3.365, 3.343, 5.5], [-11.238, -5.542, 5.5], [-9.875, -3.641, 5.827], [-5.16, -3.641, 5.827], [-3.581, 0.801, 5.827], [-11.455, -8.084, 5.827], [-8.655, -1.686, 6.68], [-3.94, -1.686, 6.68], [-2.361, 2.756, 6.68], [-10.234, -6.129, 6.68], [-7.624, -3.146, 6.68], [-6.045, 1.297, 6.68], [-1.33, 1.297, 6.68], [-12.339, -3.146, 6.68], [-6.332, -1.14, 7.423], [-1.617, -1.14, 7.423], [-12.626, -5.583, 7.423], [-7.911, -5.583, 7.423], [-6.547, -3.525, 8.109], [-4.968, 0.918, 8.109], [-12.842, -7.968, 8.109], [-11.262, -3.525, 8.109], [-8.65, -0.544, 8.108], [-3.935, -0.544, 8.108], [-14.945, -4.987, 8.108], [-10.23, -4.987, 8.108], [-8.919, -2.967, 8.812], [-4.204, -2.967, 8.812], [-2.625, 1.475, 8.812], [-10.498, -7.41, 8.812], [-7.611, -0.943, 9.544], [-2.902, -0.935, 9.551], [-13.905, -5.385, 9.551], [-9.185, -5.39, 9.545], [-6.573, -2.412, 9.551], [-4.997, 2.038, 9.547], [-12.869, -6.854, 9.546], [-11.284, -2.42, 9.552], [-5.249, -0.371, 10.233], [-3.671, 4.081, 10.23], [-11.54, -4.819, 10.233], [-9.952, -0.382, 10.228], [-10.246, -2.814, 11.006], [-5.541, -2.795, 10.998], [-3.964, 1.656, 10.992], [-11.837, -7.247, 10.991], [-9.199, -4.288, 10.988], [-7.637, 0.163, 10.99], [-2.926, 0.176, 11.008], [-13.92, -4.281, 10.999], [-7.903, -2.26, 11.748], [-6.327, 2.218, 11.743], [-1.619, 2.201, 11.751], [-12.598, -2.26, 11.742], [-6.545, -0.241, 12.284], [-1.834, -0.245, 12.333], [-12.816, -4.693, 12.334], [-8.09, -4.7, 12.28], [-5.559, -1.615, 12.331], [-3.979, 2.842, 12.286], [-11.847, -6.079, 12.287], [-10.276, -1.641, 12.332], [-10.416, -4.176, 13.099], [-5.766, -4.055, 13.098], [-4.273, 0.466, 13.099], [-12.046, -8.51, 13.099], [-12.448, -3.14, 14.693], [-13.791, -0.941, 15.635], [-14.911, -3.728, 15.782], [-16.01, -6.309, 15.167], [-16.296, -1.495, 14.517], [-17.642, -4.118, 14.718], [-19.691, -6.238, 14.693], [-21.07, -8.361, 15.781], [-21.199, -3.796, 15.642], [-22.566, -5.96, 14.506], [-11.29, 0.377, 15.203], [-12.912, 2.54, 14.72], [-11.384, -2.021, 17.157], [-12.9, 0.276, 17.896], [-14.177, -2.378, 18.004], [-15.578, -5.154, 17.949], [-15.825, -0.198, 17.525], [-17.06, -2.833, 17.334], [-18.286, -5.602, 17.153], [-19.556, -8.116, 18.004], [-19.762, -3.358, 17.9], [-21.187, -5.955, 17.53], [-22.638, -8.502, 17.952], [-24.086, -6.232, 17.344], [-9.967, -1.208, 20.222], [-11.535, 1.014, 20.222], [-12.849, -1.578, 20.222], [-14.163, -4.169, 20.222], [-14.417, 0.643, 20.222], [-15.731, -1.948, 20.222], [-17.045, -4.54, 20.222], [-18.359, -7.131, 20.222], [-18.613, -2.318, 20.222], [-19.927, -4.91, 20.222], [-21.241, -7.501, 20.222], [-22.809, -5.28, 20.222], [-12.764, -3.182, 22.574], [-14.332, -0.961, 22.574], [-15.646, -3.552, 22.574], [-16.96, -6.144, 22.574], [-17.214, -1.331, 22.574], [-18.528, -3.922, 22.574], [-19.842, -6.514, 22.574], [-21.157, -9.106, 22.574], [-21.41, -4.293, 22.574], [-22.724, -6.884, 22.574], [-11.45, -0.591, 22.574], [-13.018, 1.631, 22.574]]}, "structure_relaxed_by_DFT": {"cell_angstrom": [[-3.136, 4.443, 0.0], [-12.589, -8.885, 0.0], [0.0, 0.0, 28.075]], "elements": ["B", "B", "B", "B", "B", "B", "B", "B", "Sc", "Sc", "Sc", "Sc", "B", "B", "B", "B", "B", "B", "B", "B", "Sc", "Sc", "Sc", "Sc", "B", "B", "B", "B", "B", "B", "B", "B", "Sc", "Sc", "Sc", "Sc", "B", "B", "B", "B", "B", "B", "B", "B", "Sc", "Sc", "Sc", "Sc", "B", "B", "B", "B", "B", "B", "B", "B", "Sc", "Sc", "Sc", "Sc", "B", "B", "B", "B", "B", "B", "B", "B", "Sc", "Sc", "Sc", "Sc", "Ag", "Ag", "Ag", "Ag", "Ag", "Ag", "Ag", "Ag", "Ag", "Ag", "Ag", "Ag", "Ag", "Ag", "Ag", "Ag", "Ag", "Ag", "Ag", "Ag", "Ag", "Ag", "Ag", "Ag", "Ag", "Ag", "Ag", "Ag", "Ag", "Ag", "Ag", "Ag", "Ag", "Ag", "Ag", "Ag", "Ag", "Ag", "Ag", "Ag", "Ag", "Ag", "Ag", "Ag", "Ag", "Ag", "Ag", "Ag"], "positions_angstrom": [[-7.409, -4.288, 5.5], [-5.83, 0.154, 5.5], [-1.115, 0.154, 5.5], [-12.124, -4.288, 5.5], [-9.659, -1.1, 5.5], [-4.944, -1.1, 5.5], [-3.365, 3.343, 5.5], [-11.238, -5.542, 5.5], [-9.875, -3.641, 5.827], [-5.16, -3.641, 5.827], [-3.581, 0.801, 5.827], [-11.455, -8.084, 5.827], [-8.655, -1.686, 6.68], [-3.94, -1.686, 6.68], [-2.361, 2.756, 6.68], [-10.234, -6.129, 6.68], [-7.624, -3.146, 6.68], [-6.045, 1.297, 6.68], [-1.33, 1.297, 6.68], [-12.339, -3.146, 6.68], [-6.332, -1.14, 7.423], [-1.617, -1.14, 7.423], [-12.626, -5.583, 7.423], [-7.911, -5.583, 7.423], [-6.547, -3.525, 8.109], [-4.968, 0.918, 8.109], [-12.842, -7.968, 8.109], [-11.262, -3.525, 8.109], [-8.65, -0.544, 8.108], [-3.935, -0.544, 8.108], [-14.945, -4.987, 8.108], [-10.23, -4.987, 8.108], [-8.919, -2.967, 8.812], [-4.204, -2.967, 8.812], [-2.625, 1.475, 8.812], [-10.498, -7.41, 8.812], [-7.619, -0.943, 9.534], [-2.906, -0.936, 9.534], [-13.907, -5.385, 9.539], [-9.193, -5.39, 9.534], [-6.574, -2.414, 9.539], [-5.0, 2.029, 9.532], [-12.871, -6.862, 9.534], [-11.286, -2.423, 9.534], [-5.246, -0.368, 10.243], [-3.668, 4.079, 10.228], [-11.535, -4.82, 10.244], [-9.952, -0.378, 10.231], [-10.234, -2.804, 10.997], [-5.524, -2.785, 10.996], [-3.95, 1.668, 10.974], [-11.824, -7.236, 10.99], [-9.181, -4.28, 10.976], [-7.619, 0.169, 10.99], [-2.912, 0.182, 10.996], [-13.906, -4.272, 10.995], [-7.894, -2.252, 11.747], [-6.311, 2.232, 11.728], [-1.609, 2.201, 11.746], [-12.576, -2.249, 11.733], [-6.525, -0.232, 12.285], [-1.814, -0.221, 12.304], [-12.809, -4.679, 12.325], [-8.068, -4.678, 12.276], [-5.539, -1.614, 12.326], [-3.951, 2.85, 12.269], [-11.836, -6.072, 12.286], [-10.245, -1.635, 12.305], [-10.398, -4.142, 13.088], [-5.758, -4.039, 13.088], [-4.224, 0.482, 13.09], [-12.031, -8.52, 13.089], [-12.476, -3.145, 14.661], [-13.793, -0.922, 15.599], [-14.916, -3.7, 15.755], [-15.914, -6.345, 15.204], [-16.274, -1.51, 14.456], [-17.603, -4.185, 14.69], [-19.713, -6.252, 14.662], [-21.058, -8.366, 15.754], [-21.196, -3.794, 15.598], [-22.574, -5.945, 14.462], [-11.286, 0.428, 15.146], [-12.938, 2.573, 14.688], [-11.391, -2.026, 17.092], [-12.9, 0.273, 17.825], [-14.151, -2.375, 17.938], [-15.56, -5.189, 17.868], [-15.836, -0.218, 17.476], [-17.039, -2.886, 17.372], [-18.296, -5.606, 17.1], [-19.552, -8.092, 17.937], [-19.772, -3.356, 17.828], [-21.215, -5.956, 17.478], [-22.67, -8.483, 17.865], [-24.125, -6.206, 17.356], [-9.955, -1.198, 20.121], [-11.523, 1.023, 20.121], [-12.837, -1.568, 20.121], [-14.151, -4.16, 20.121], [-14.405, 0.653, 20.121], [-15.719, -1.939, 20.121], [-17.033, -4.53, 20.121], [-18.347, -7.122, 20.121], [-18.601, -2.309, 20.121], [-19.915, -4.9, 20.121], [-21.229, -7.492, 20.121], [-22.797, -5.271, 20.121], [-12.752, -3.173, 22.474], [-14.32, -0.952, 22.474], [-15.634, -3.543, 22.474], [-16.948, -6.134, 22.474], [-17.202, -1.322, 22.474], [-18.516, -3.913, 22.474], [-19.83, -6.505, 22.474], [-21.145, -9.096, 22.474], [-21.398, -4.283, 22.474], [-22.712, -6.875, 22.474], [-11.438, -0.581, 22.474], [-13.006, 1.64, 22.474]]}, "notes_on_the_results": {"warnings": ["The first layer's atoms have moved sideways against one another by 0.6 Å in rms, so that layer has turned or rearranged under the rest of the film, and the results are for that structure. In PET-MAD this placing takes 1.42 J/m² to part, against a median of 1.42 for all 16."]}, "run_times": ["search of a film's placings with PET-MAD (120 atoms): 113 s on 16 vCPUs (AMD EPYC).", "r²SCAN+rVV10 relaxation of a slab, 5 runs (48 to 120 atoms): 49 to 710 s each on 16 vCPUs (AMD EPYC)."]}